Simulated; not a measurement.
{"formula": "TiTaN", "space_group": "P3m1", "property": "phonon-limited electrical resistivity", "method": {"name": "Harmonic phonons and their coupling to the electrons by linear response in PBEsol, with spin–orbit coupling, and then the Boltzmann equation, whose result our own script scales to the converged plasma energy", "program": "dft", "known_error": "In our tests on 16 heavy metals it gave 0.6 to 1.3 times the measured resistivities, and typically 0.85 times."}, "notes": ["The mesh of phonons stands for a supercell 11 Å wide. The electrons' smearing of 0.4 eV, with which the phonons were calculated, can hide a weak charge-density wave. For the sums over the Fermi surface, the phonons and their coupling were interpolated onto a much denser mesh.", "The resistivity that is given without an axis is the inverse of the conductivity's mean over directions, the mean free path is a mean too, and the plasma energy a root mean square.", "In our tests on 19 superconductors, which were without spin–orbit coupling, λ in PBEsol missed the value inferred from experiment by a factor of 1.4 on average.", "It's in PBEsol since we don't run r²SCAN's linear response with spin–orbit coupling."], "caution": "Some of these results are doubtful; see the notes after them.", "structure": {"cell": {"a": 3.026, "c": 4.837}, "sites": [["Ti", "1a", 0, 0, 0], ["Ta", "1b", "1/3", "2/3", 0.4926], ["N", "1c", "2/3", "1/3", 0.7601]], "relaxed_in": "r²SCAN", "starting_structure": "a calculated one from the Alexandria database"}, "values": {"resistivity_300K_microohm_cm": 23, "resistivity_by_axis_300K_microohm_cm": {"a": 28, "c": 17}, "resistivity_rise_300K_percent_per_K": 0.43, "resistivity_77K_microohm_cm": 2.2, "resistivity_of_8nm_wire_along_best_of_three_axes_300K_microohm_cm": 41, "current_weighted_mean_free_path_300K_nm": 12, "drude_lifetime_300K_fs": 24, "electronic_thermal_conductivity_by_wiedemann_franz_300K_W_per_m_K": 32, "plasma_energy_eV": 3.0, "plasma_energy_by_axis_eV": {"a": 2.7, "c": 3.5}, "root_mean_square_fermi_speed_1e6_m_per_s": 0.41, "states_of_both_spins_at_fermi_level_per_eV_per_atom": 0.26, "electron_phonon_coupling_lambda": 0.2, "transport_electron_phonon_coupling": 0.21, "phonon_energy_below_which_half_of_the_transport_coupling_lies_meV": 28, "phonon_energy_below_which_half_of_the_resistivity_at_77K_lies_meV": 18}, "ground_state": {"method": "r²SCAN", "program": "dft", "energy_above_hull_meV_per_atom": 42, "magnetic_order": "none"}, "notes_on_the_results": {"notes": ["The values aren't for the structure given, but for the one to which it relaxes again in PBEsol without spin–orbit coupling, where its volume is 1.5% smaller.", "In μΩ cm, the resistivity is 1207 times the transport coupling, λ_tr, over the square of the plasma energy in eV, times 0.84 for how fully 300 K excites the phonons, and times 0.99 for the rest: the current favours the states that scatter least, and the bands change within kT of the Fermi level. The rise with temperature and the value at 77 K are by Ziman's formula, which at 77 K lay 10 to 80% above the full Boltzmann equation in our tests.", "The wire is a square one along c, the best of three directions at right angles, whose walls scatter every electron diffusely. Wires in other directions may differ: in our two tests on cubic metals, they gave up to 7% more in NiAl, and about twice as much in ReO₃.", "The mean free path isn't scaled to the converged plasma energy, and its convergence with the mesh for the Fermi surface wasn't checked. With an eighth of the points on the mesh for the Fermi surface, the resistivity comes out 2% higher, and changes by up to 2% along single directions, and the wire's differs by 1%. The full mesh's density of states is within 3% of the converged one. The phonons' own mesh wasn't refined. At q = (0, 0, 0.5) and q = (0.5, 0, 0.5) in the reciprocal axes of the cell that is given, where a distortion would double the primitive cell, the phonons are merely interpolated, so an instability there could be missed."]}, "run_times": {"this_property": ["PBEsol single point (3 atoms, 320 k-points): 3 s on 4 vCPUs (AMD EPYC 9R45).", "PBEsol relaxation, 2 runs (3 atoms): 5 s (1,176 k-points, 6 steps) and 19 s (6,776 k-points, 5 steps) on 4 vCPUs.", "PBEsol+SOC DFPT electron–phonon coupling with its ground state, Boltzmann resistivity and Eliashberg equations (3 atoms, 972 k-points, 36-point q-mesh, 18,432-point fine k- and q-mesh): 54 min on 60 vCPUs (AMD EPYC).", "Together these used 54 vCPU-hours."]}}